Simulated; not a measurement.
{"formula": "In7GaO12", "space_group": "C2/c", "property": "pair of antisites", "of": {"defect": "Ga and In on each other's sites", "charge": 0}, "method": {"name": "r²SCAN supercell, relaxed in a fixed cell", "program": "dft", "known_error": "It wasn't checked against measurement; in seven tests a larger cell changed it by up to 0.34 eV, and may change it by more where the two atoms aren't neighbours or leave their sites."}, "notes": ["Two nearby atoms of unlike elements, from among Ga and In, were exchanged in a supercell of 80 atoms that repeats every 10.0 Å, and all atoms were relaxed in the fixed cell.", "Only the neutral defect was calculated, though in a crystal with a gap a charged one may cost less.", "An element's sites are numbered in the order in which the structure lists them.", "The remaining notes are on the crystal's structure and ground state.", "The gap of an oxide of Zn, Cd, In or tetravalent Sn in r²SCAN is often half the real one."], "values": {"energy_to_exchange_two_nearby_atoms_eV": 0.09}, "structure": {"cell": {"a": 14.171, "b": 10.045, "c": 10.043, "beta": 134.84}, "sites": [["In", "4a", 0, 0, 0], ["In", "4e", 0, 0.2204, 0.25], ["In", "4e", 0, 0.7093, 0.25], ["In", "8f", 0.2148, 0.2512, 0.7178], ["In", "8f", 0.2446, 0.4973, 0.5299], ["Ga", "4b", 0, 0.5, 0], ["O", "8f", 0.0841, 0.3729, 0.4545], ["O", "8f", 0.098, 0.1341, 0.7419], ["O", "8f", 0.1269, 0.3665, 0.0392], ["O", "8f", 0.1336, 0.4155, 0.7617], ["O", "8f", 0.1346, 0.1396, 0.2293], ["O", "8f", 0.1398, 0.0983, 0.5065]], "relaxed_in": "r²SCAN", "starting_structure": "an ordered model of a disordered alloy, made by putting other elements into a structure from the Materials Project or the Crystallography Open Database and relaxing it with the learned potential PET-OMat"}, "ground_state": {"method": "r²SCAN", "program": "dft", "energy_above_hull_meV_per_atom": 19, "magnetic_order": "none"}, "notes_on_the_results": {"notes": ["The cheapest pair is Ga–In3 (3.27 Å), whose exchange takes 0.09 eV.", "The mean distance to the atoms that were nearest to each site goes from 2.03 to 2.18 Å with In on Ga's site (6 O) and from 2.18 to 2.05 Å with Ga on In3's site (6 O, which end at 1.97 to 2.14 Å).", "The crystal's gap in r²SCAN is 1.71 eV, and the swap leaves no level deep in it, and no free electrons or holes.", "A learned potential (PET-OMat) gave DFT its first guesses, and found no other low minimum by pushing the atoms around this pair, leaving aside any in which it goes back. Also relaxed: Ga–In1 (5.02 Å), 0.01 eV higher; Ga–In2 (3.77 Å), 0.02 eV higher; Ga–In4 (3.30 Å), 0.02 eV higher; Ga–In5 (3.26 Å), 0.02 eV higher."]}, "run_times": {"this_property": ["The learned potential PET-OMat, relaxations of a supercell with an antisite pair (80 atoms, 5 defect positions): 30 s on 16 vCPUs (Intel Xeon).", "r²SCAN relaxation in a fixed cell, 6 runs (80 atoms, 8 k-points): from 25 s to 38 s (both of those: 4 steps) on 16 vCPUs (AMD EPYC), summing to 3.4 min.", "r²SCAN single point, 16 runs: from 14 s (40 atoms, 54 k-points) to 1.9 min (80 atoms, 3×3×3 k-mesh) on 16 vCPUs, summing to 14 min.", "r²SCAN single point (40 atoms, 16 k-points): 13 s on 4 vCPUs (AMD EPYC).", "Together these used 4.8 vCPU-hours.", "Its runs, timed or not, include those on the perfect crystal."]}}